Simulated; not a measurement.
{"film": "amorphous In–Hf–Zn oxide (In:Hf:Zn = 3:1:2)", "defect": "one added H", "series": "Added H atoms in amorphous In–Hf–Zn oxide (In:Hf:Zn = 3:1:2), from site to site", "method": "Plane-wave PAW DFT in our DFT code, at the one k-point (¼, ¼, ¼) and at the film's own fixed lattice. r²SCAN found the structures, with the middle of a smooth cutoff at 330 eV in the searches and then at 540 eV. HSE06, DD-PBE0 and HISS are single points at those structures, at 510 eV. DD-PBE0 has 1/ε∞ = 0.251 of exact exchange, by the film's calculated ε∞, and HISS is a double range-separated hybrid. An even number of electrons was relaxed without spin, and then tested for a lower magnetic state in r²SCAN, but in the hybrids only at saddles with a narrow gap. \"HSE06, relaxed\" is no single point, but has each structure converged again in HSE06. At each charge DFT relaxed starting structures about the site, and for a full shell that stayed there a learned potential proposed more. The lowest form at the site was taken, which needn't be the lowest in the cell. Where hops were searched, it then settled, step by step, into any lower minimum that it reaches with its electrons kept, either over less than 0.2 eV or, if that minimum is no hop away, by a way no higher than its lowest hop. Values are for the settled form unless they say otherwise. H was searched throughout one sphere, of radius 3.5 Å about an O, so its forms lie at different places. At +1 it's a hydroxyl. At −1 it was searched as H⁻ on metal, and separately as a hydroxyl beside two electrons that metals trap within 4.2 Å of the H, and a level takes the lower of those in each method unless it says otherwise. That second search mostly began by drawing two metals together as the O between them made way, or by making room for a lone pair on any Sn, Sb or Ge. It had no learned potential, hops or settling, so how fast its form arises is unknown, and charge 0 wasn't started from it. A hop moves an O or H by over 1.5 Å to another site, or changes what an H is bonded to. It keeps any trapped electrons at every minimum and saddle on its way, and in r²SCAN has a barrier back of at least 0.15 eV. Its barrier is r²SCAN's highest saddle over the start, with no zero-point energy or correction for images. Where it has several, those within 0.1 eV of that one were tested too, and some lower ones, as where its prefactor is large. Its rate adds the waiting time over any of them that lengthens the wait by a quarter or more in some method. An untested one may still be the slowest. A rate is along that one way, and counts no time in any minimum but the start. A hop's end may fall further. A single hop may be undone, so these aren't the activation energies of diffusion. Climbing-image nudged elastic bands (NEBs) ran towards the likeliest neighbouring minima. A saddle was sought at each hump, and any that converged was relaxed down both sides, until saddles, or NEBs with no hump, joined the two ends, or a few rounds had run. The lowest hops found are given, with each sort of end in turn. Rates are from harmonic transition-state theory with quantum modes and no thermal expansion, times Skodje and Truhlar's tunnelling factor for a parabolic barrier. A prefactor is one saddle's rate divided by exp(−barrier/kT), so it includes the zero-point energy, which the barrier leaves out. Every method's rate has r²SCAN's prefactor, in which any other mode within 15 cm⁻¹ of zero counts as 15. The modes are the whole cell's, at the lower cutoff. Structures and charges are r²SCAN's. A metal counts as bonded to O and to H within 2.65 and 2.45 Å for In, 2.75 and 2.45 Å for Hf and 2.5 and 2.25 Å for Zn. A bond to O is broken or made if it passes that by 0.15 Å on both sides. Coordinates are in Å from the O, the vacant site, the H or the middle of two H.", "film's_making": "The film is modelled by 6 cubic and periodic cells of 145 atoms, with no surface and no hydrogen of their own. They're fully oxidised (In at +3, Hf at +4, Zn at +2), so no cation dopes them, and they have no carriers. A learned potential cooled each from a melt, at 30 K/ps from 1,900 to 700 K, at no pressure. Its cations began mixed at random, and cells so small can't show whether they would separate. 1 more of this film's cells was dropped for beginning to crystallise. r²SCAN relaxed the cells to zero pressure, though a cube keeps a shear stress, mostly of 1 to 2 GPa, and aged them: it put a vacancy (neutral, and +2) or a proton at each O, or a hydride beside each metal atom, relaxed, undid that and relaxed again, and kept forms that were over 0.04 eV lower with no O–O or metal–metal bond. A wider search can still find lower ones. A sputtered or ALD film isn't made so, and its structure may differ.", "known_errors": "A random sample of defects was repeated, across some tens of amorphous oxides of In or Sn with various other cations. At the same structures, 55 r²SCAN barriers differed in VASP by 0.04 eV (root mean square; 5% of their mean). Against the RPA at the same structures, 227 barriers differed by 14% of their mean in r²SCAN, 8% in HSE06, 7% in DD-PBE0 and 18% in HISS (root mean squares). On average r²SCAN's were 7% lower, and HISS's 7% higher. The following tests are of the same methods in amorphous In–Ga–Zn oxides, and not in this film. At 34 sites r²SCAN's search was repeated with twice the effort and another seed. Of their 50 lowest barriers, 37 stayed within 0.05 eV. The rest moved by a median of 24%, and three several-fold, mostly as the defect began in another form. At the full cutoff and with opposite finite differences, 12 hops' r²SCAN prefactors moved by 0.08 of a decade (root mean square; 20%), but the harmonic approximation itself wasn't tested. Converged again in cells eight times as large, in r²SCAN at the lower cutoff, 61 barriers moved by 0.10 eV (root mean square; 12% of their mean), and most where the defect rearranges the film widely. Nine more had saddles whose filled level lay over r²SCAN's conduction edge or within 0.3 eV of it, and at least four of those ionised. Even with their electrons kept at the defect, the nine fell by 25% on average (17% in HSE06 at those structures), and two by over 75%. ", "lab_check": "Nothing that this method gives for defects in this film has been checked against measurements. Against six measured amorphous oxides with Sn or Mg, HSE06's gaps were on average 31% too narrow, and HISS's and DD-PBE0's 12 and 15% off (root mean squares). What follows is of the same method in oxides of In, Ga and Zn alone. We found no measurement of single hops in a film, or of H⁻'s, so only H⁺'s long-range diffusion was tested. For H⁺ in crystalline In₂O₃, HSE06's diffusivity at 450 °C was 6 times the measured one, within our bar of 30 times, but its activation energy was 44% (0.21 eV) too high, which misses our bar of 25%. In amorphous InGaZnO₄, HSE06's diffusivity (a geometric mean of eight cells) was off from four measured ones by a factor of 12 (from the logarithms' root mean square), within the bar of 30, being about 12 times too low at 100 °C and 19 times too high at 400. Its activation energy was 54% (0.44 eV) over the slope through those four, which misses the bar of 25%, and the other methods' were 46 to 68% over. The search was widened after the first comparison, in which HSE06 had a factor of 14 and 61%. The four are from one study, by way of a later paper's figure, of films rich in H whose ratio we took to be 1:1:1, and don't lie on one line: deuterium's slope up to 200 °C is 0.89 eV, and H's from 300 °C is 1.29. In crystalline ZnO, where we set no bar as measured slopes disagree, HSE06's diffusivity at 300 °C was about 85 times two measured ones, which traps may lower. Models of films' anneals and transistors' drift that were built on like calculations have missed their tests against measurements.", "cell": {"atoms": "In30 Hf10 Zn20 O85", "side_Å": 12.21, "film's_density_g/cm³": 7.16}, "site": "cell 2, site 99, an O that was chosen at random, apart from its cell's others", "charges": [{"charge": "+1", "start": {"hydrogen_is": "a hydroxyl", "hydrogen": [{"nearest_O_Å": 1.007, "next_O_Å": 1.67, "between_those_O_Å": 2.67, "nearest_O's_metals": "Zn at 2.06 Å (4 O), Zn at 2.14 Å (5 O), In at 2.16 Å (6 O)", "Bader_charge_e": 0.62}]}, "search": "33 relaxations at neighbouring places, 75 NEBs and 90 saddles", "hops": [{"hop": "the proton moves to another O", "saddles_on_the_way": 2, "H_moves_Å": [2.67], "film's_change": {"furthest_move": "In by 1.36 Å", "move_over_0.5_Å": "1 In and 1 Zn", "bonds_broken": "2 In–O and 1 Zn–O", "bonds_made": "2 In–O and 1 Zn–O"}, "saddle": {"its_unstable_mode_moves_most": "H", "hydrogen": [{"nearest_O_Å": 1.183, "next_O_Å": 1.31, "between_those_O_Å": 2.49, "nearest_O's_metals": "In at 2.07 Å (6 O), Zn at 2.11 Å (4 O), In at 2.13 Å (6 O)", "Bader_charge_e": 0.6}], "atoms_within_3.5_Å_of_the_moving_H_xyz": "H 0.00 0.00 0.00; O -0.38 0.18 1.11; O 0.46 -0.18 -1.21; Zn 1.30 -1.78 -0.08; O 2.19 -0.16 0.85; In 0.78 1.91 1.53; In -2.44 0.11 0.93; In -1.35 0.31 -2.25; In 2.46 0.85 -0.94; O -2.08 1.75 -0.63; O -0.36 -2.80 -0.07; O -2.53 -0.97 -0.85; O 1.33 2.51 -0.43; Zn -0.35 -0.91 2.91", "imaginary_wavenumber_cm⁻¹": 887}, "end": {"hydrogen_is": "a hydroxyl", "hydrogen": [{"nearest_O_Å": 0.999, "next_O_Å": 1.63, "between_those_O_Å": 2.51, "nearest_O's_metals": "In at 2.08 Å (6 O), Zn at 2.11 Å (5 O), In at 2.17 Å (6 O)", "Bader_charge_e": 0.62}]}, "end_over_the_start_eV": {"r²SCAN": 0.28, "HSE06": 0.36, "DD-PBE0": 0.36, "HISS": 0.48, "HSE06, relaxed": 0.35}, "barrier_eV": {"HSE06": 0.9, "DD-PBE0": 0.9, "HISS": 0.98, "HSE06, relaxed": 0.9}, "barrier's_range_across_methods": {"eV": 0.13, "percent_of_their_mean": 15}, "zero-point_change_eV": -0.14, "rates": {"100 °C": {"prefactor_THz": 2000.0, "log10_of_the_rate_per_second": {"r²SCAN": 3.8, "HSE06": 3.2, "DD-PBE0": 3.1, "HISS": 2.0, "HSE06, relaxed": 3.2}, "range_in_decades": 1.8, "H's_rate_over_D's": 4.1}, "250 °C": {"prefactor_THz": 600.0, "log10_of_the_rate_per_second": {"r²SCAN": 6.6, "HSE06": 6.1, "DD-PBE0": 6.1, "HISS": 5.3, "HSE06, relaxed": 6.1}, "range_in_decades": 1.3, "H's_rate_over_D's": 2.6}, "400 °C": {"prefactor_THz": 340.0, "log10_of_the_rate_per_second": {"r²SCAN": 8.2, "HSE06": 7.8, "DD-PBE0": 7.8, "HISS": 7.2, "HSE06, relaxed": 7.8}, "range_in_decades": 1.0, "H's_rate_over_D's": 2.1}}}, {"hop": "the proton moves to another O", "saddles_on_the_way": 2, "at_the_highest": "H turns on its O", "H_moves_Å": [3.87], "film's_change": {"furthest_move": "In by 1.33 Å", "move_over_0.5_Å": "1 In", "bonds_broken": "2 In–O", "bonds_made": "3 In–O"}, "saddle": {"its_unstable_mode_moves_most": "H", "hydrogen": [{"nearest_O_Å": 0.975, "next_O_Å": 2.09, "between_those_O_Å": 2.89, "nearest_O's_metals": "In at 2.18 Å (6 O), Zn at 2.28 Å (4 O), In at 2.42 Å (5 O)", "Bader_charge_e": 0.56}], "atoms_within_3.5_Å_of_the_moving_H_xyz": "H 0.00 0.00 0.00; O -0.18 -0.32 0.90; O -0.37 -0.61 -1.97; Zn 1.21 -1.26 -1.17; In -2.28 -0.03 0.40; O -1.25 2.21 -0.45; In 1.98 0.50 1.64; O 2.69 -0.40 -0.02; O 0.74 2.11 2.12; O -2.37 -1.99 -0.51; Zn 0.04 -1.61 2.77; O 2.12 -0.11 -2.65", "imaginary_wavenumber_cm⁻¹": 201}, "end": {"hydrogen_is": "a hydroxyl", "hydrogen": [{"nearest_O_Å": 0.975, "next_O_Å": 1.94, "between_those_O_Å": 2.6, "nearest_O's_metals": "Hf at 2.17 Å (7 O), In at 2.22 Å (6 O), In at 2.33 Å (6 O)", "Bader_charge_e": 0.59}]}, "end_over_the_start_eV": {"r²SCAN": 0.07, "HSE06": 0.14, "DD-PBE0": 0.14, "HISS": 0.2, "HSE06, relaxed": 0.14}, "barrier_eV": {"HSE06": 0.86, "DD-PBE0": 0.86, "HISS": 0.79, "HSE06, relaxed": 0.86}, "barrier's_range_across_methods": {"eV": 0.11, "percent_of_their_mean": 13}, "zero-point_change_eV": 0.0, "other_saddles_that_slow_it": [{"over_r²SCAN's_highest_eV": {"r²SCAN": 0.0, "HSE06": 0.05, "DD-PBE0": 0.06, "HISS": 0.2}, "imaginary_wavenumber_cm⁻¹": 1190, "zero-point_change_eV": -0.13, "prefactor_THz": {"100 °C": 2700.0, "250 °C": 650.0, "400 °C": 340.0}}], "rates": {"100 °C": {"prefactor_THz": 13.0, "log10_of_the_rate_per_second": {"r²SCAN": 0.9, "HSE06": 1.5, "DD-PBE0": 1.5, "HISS": 1.9, "HSE06, relaxed": 1.5}, "range_in_decades": 1.0, "H's_rate_over_D's": 1.2}, "250 °C": {"prefactor_THz": 15.0, "log10_of_the_rate_per_second": {"r²SCAN": 4.5, "HSE06": 4.9, "DD-PBE0": 4.9, "HISS": 5.1, "HSE06, relaxed": 4.9}, "range_in_decades": 0.6, "H's_rate_over_D's": 1.1}, "400 °C": {"prefactor_THz": 17.0, "log10_of_the_rate_per_second": {"r²SCAN": 6.5, "HSE06": 6.8, "DD-PBE0": 6.7, "HISS": 6.9, "HSE06, relaxed": 6.8}, "range_in_decades": 0.4, "H's_rate_over_D's": 1.1}}, "notes": ["Its rates, and H's over D's (in r²SCAN), count the other saddle given too, while the barrier and the prefactor beside them are those of r²SCAN's highest alone. A height over it is from single points at both saddles, as the search left them, with spin tested only at a narrow gap. Relaxed HSE06 takes HSE06's."]}, {"hop": "the proton moves to another O", "saddles_on_the_way": 3, "H_moves_Å": [2.78], "film's_change": {"furthest_move": "In by 1.33 Å", "move_over_0.5_Å": "1 In and 1 Zn", "bonds_broken": "2 In–O and 1 Zn–O", "bonds_made": "2 In–O and 1 Zn–O"}, "saddle": {"its_unstable_mode_moves_most": "H", "hydrogen": [{"nearest_O_Å": 1.15, "next_O_Å": 1.35, "between_those_O_Å": 2.47, "nearest_O's_metals": "In at 2.12 Å (6 O), In at 2.25 Å (5 O), In at 2.28 Å (6 O)", "Bader_charge_e": 0.61}], "imaginary_wavenumber_cm⁻¹": 741}, "end": {"hydrogen_is": "a hydroxyl", "hydrogen": [{"nearest_O_Å": 1.004, "next_O_Å": 1.77, "between_those_O_Å": 2.76, "nearest_O's_metals": "In at 2.13 Å (6 O), In at 2.24 Å (5 O), In at 2.45 Å (6 O)", "Bader_charge_e": 0.63}]}, "end_over_the_start_eV": {"r²SCAN": 0.37, "HSE06": 0.43, "DD-PBE0": 0.43, "HSE06, relaxed": 0.44}, "barrier_eV": {"HSE06": 1.09, "DD-PBE0": 1.09, "HISS": 1.13, "HSE06, relaxed": 1.09}, "barrier's_range_across_methods": {"eV": 0.05, "percent_of_their_mean": 4}, "zero-point_change_eV": -0.13, "other_saddles_that_slow_it": [{"over_r²SCAN's_highest_eV": {"r²SCAN": -0.18, "HSE06": -0.23, "DD-PBE0": -0.23, "HISS": -0.34}, "imaginary_wavenumber_cm⁻¹": 201, "zero-point_change_eV": 0.0, "prefactor_THz": {"100 °C": 13.0, "250 °C": 15.0, "400 °C": 17.0}}, {"over_r²SCAN's_highest_eV": {"r²SCAN": -0.2, "HSE06": -0.25, "DD-PBE0": -0.25, "HISS": -0.34}, "imaginary_wavenumber_cm⁻¹": 108, "zero-point_change_eV": 0.0, "prefactor_THz": {"100 °C": 11.0, "250 °C": 13.0, "400 °C": 15.0}}], "rates": {"100 °C": {"prefactor_THz": 2200.0, "log10_of_the_rate_per_second": {"r²SCAN": 0.4, "HSE06": 0.6, "DD-PBE0": 0.5, "HISS": 0.0, "HSE06, relaxed": 0.5}, "range_in_decades": 0.5, "H's_rate_over_D's": 2.4}, "250 °C": {"prefactor_THz": 750.0, "log10_of_the_rate_per_second": {"r²SCAN": 4.0, "HSE06": 4.2, "DD-PBE0": 4.2, "HISS": 3.9, "HSE06, relaxed": 4.2}, "range_in_decades": 0.3, "H's_rate_over_D's": 1.6}, "400 °C": {"prefactor_THz": 450.0, "log10_of_the_rate_per_second": {"r²SCAN": 6.0, "HSE06": 6.2, "DD-PBE0": 6.2, "HISS": 6.1, "HSE06, relaxed": 6.2}, "range_in_decades": 0.2, "H's_rate_over_D's": 1.4}}, "notes": ["Its rates, and H's over D's (in r²SCAN), count the other saddles given too, while the barrier and the prefactor beside them are those of r²SCAN's highest alone. A height over it is from single points at both saddles, as the search left them, with spin tested only at a narrow gap. Relaxed HSE06 takes HSE06's."]}], "notes": ["It also shifts to and from a neighbouring place, over less than 0.2 eV and with too low a barrier back to count as a hop."]}, {"charge": "−1", "start": {"hydrogen_is": "H on metal", "hydrogen": [{"nearest_O_Å": 2.509, "its_metals": "Zn at 1.53 Å (3 O)", "Bader_charge_e": -0.38}]}, "search": "43 relaxations at neighbouring places, 13 NEBs and 20 saddles", "ionising": "It can give electrons to the conduction band, as it becomes a hydroxyl. That is only an upper bound, and has no rate, since the band lies well over its true edge at this k-point.", "hops": [{"hop": "H moves among the metals", "saddles_on_the_way": 2, "H_moves_Å": [1.8], "film's_change": {"furthest_move": "Zn by 1.43 Å", "move_over_0.5_Å": "1 Zn, 12 O and 1 In", "bonds_broken": "3 In–O, 1 Hf–O and 4 Zn–O", "bonds_made": "4 In–O, 1 Hf–O and 3 Zn–O"}, "saddle": {"its_unstable_mode_moves_most": "Zn", "hydrogen": [{"nearest_O_Å": 2.069, "its_metals": "Zn at 1.54 Å (2 O), Hf at 2.00 Å (6 O)", "Bader_charge_e": -0.47}], "imaginary_wavenumber_cm⁻¹": 59}, "end": {"hydrogen_is": "H on metal", "hydrogen": [{"nearest_O_Å": 2.261, "its_metals": "Zn at 1.58 Å (4 O), Hf at 1.99 Å (6 O)", "Bader_charge_e": -0.49}]}, "end_over_the_start_eV": {"r²SCAN": 0.34, "HSE06": 0.43, "DD-PBE0": 0.43, "HISS": 0.54, "HSE06, relaxed": 0.43}, "barrier's_range_across_methods": {"eV": 0.19, "percent_of_their_mean": 28}, "zero-point_change_eV": 0.02, "other_saddles_that_slow_it": [{"over_r²SCAN's_highest_eV": {"r²SCAN": -0.09, "HSE06": -0.14, "DD-PBE0": -0.14, "HISS": -0.14}, "imaginary_wavenumber_cm⁻¹": 54, "zero-point_change_eV": 0.02, "prefactor_THz": {"100 °C": 0.78, "250 °C": 0.9, "400 °C": 0.96}}], "rates": {"100 °C": {"prefactor_THz": 4.3, "log10_of_the_rate_per_second": {"r²SCAN": 5.0, "HSE06": 3.7, "DD-PBE0": 3.7, "HISS": 2.6, "HSE06, relaxed": 3.7}, "range_in_decades": 2.4, "H's_rate_over_D's": 0.8}, "250 °C": {"prefactor_THz": 5.3, "log10_of_the_rate_per_second": {"r²SCAN": 7.2, "HSE06": 6.3, "DD-PBE0": 6.3, "HISS": 5.5, "HSE06, relaxed": 6.3}, "range_in_decades": 1.6, "H's_rate_over_D's": 0.9}, "400 °C": {"prefactor_THz": 5.9, "log10_of_the_rate_per_second": {"r²SCAN": 8.3, "HSE06": 7.7, "DD-PBE0": 7.7, "HISS": 7.0, "HSE06, relaxed": 7.7}, "range_in_decades": 1.2, "H's_rate_over_D's": 0.9}}, "notes": ["Its rates, and H's over D's (in r²SCAN), count the other saddle given too, while the barrier and the prefactor beside them are those of r²SCAN's highest alone. A height over it is from single points at both saddles, as the search left them, with spin tested only at a narrow gap. Relaxed HSE06 takes HSE06's."]}, {"hop": "H moves among the metals", "saddles_on_the_way": 2, "H_moves_Å": [2.12], "film's_change": {"furthest_move": "O by 1.16 Å", "move_over_0.5_Å": "6 O and 1 In", "bonds_broken": "3 In–O and 1 Zn–O", "bonds_made": "5 In–O, 1 Hf–O and 1 Zn–O"}, "saddle": {"its_unstable_mode_moves_most": "H", "hydrogen": [{"nearest_O_Å": 2.283, "its_metals": "In at 1.97 Å (6 O), Hf at 2.33 Å (6 O)", "Bader_charge_e": -0.48}], "atoms_within_3.5_Å_of_the_moving_H_xyz": "H 0.00 0.00 0.00; In 1.01 1.06 1.32; O 1.07 1.60 -1.23; Hf -1.01 1.79 -1.10; O 0.11 -0.72 2.33; O -0.94 2.01 1.05; O -1.41 -1.83 -1.07; O 2.10 -1.39 -0.68; O -2.55 0.42 -0.45; In -2.02 0.28 1.70; In 1.31 -2.17 1.25; Zn -0.73 -0.97 -2.63; Hf 2.67 0.42 -1.41; O 3.04 0.73 0.68; O -0.92 0.95 -3.09", "imaginary_wavenumber_cm⁻¹": 89}, "end": {"hydrogen_is": "H on metal", "hydrogen": [{"nearest_O_Å": 2.249, "its_metals": "In at 1.82 Å (5 O), In at 1.82 Å (5 O)", "Bader_charge_e": -0.39}]}, "end_over_the_start_eV": {"HSE06": 0.73, "DD-PBE0": 0.73, "HISS": 0.87, "HSE06, relaxed": 0.69}, "barrier_eV": {"HSE06": 1.27, "DD-PBE0": 1.28, "HISS": 1.46, "HSE06, relaxed": 1.27}, "barrier's_range_across_methods": {"eV": 0.24, "percent_of_their_mean": 19}, "zero-point_change_eV": -0.05, "rates": {"100 °C": {"prefactor_THz": 12.0, "log10_of_the_rate_per_second": {"r²SCAN": -3.3, "HSE06": -4.1, "DD-PBE0": -4.2, "HISS": -6.7, "HSE06, relaxed": -4.1}, "range_in_decades": 3.3, "H's_rate_over_D's": 1.3}, "250 °C": {"prefactor_THz": 8.6, "log10_of_the_rate_per_second": {"r²SCAN": 1.2, "HSE06": 0.7, "DD-PBE0": 0.6, "HISS": -1.1, "HSE06, relaxed": 0.7}, "range_in_decades": 2.4, "H's_rate_over_D's": 1.2}, "400 °C": {"prefactor_THz": 7.2, "log10_of_the_rate_per_second": {"r²SCAN": 3.7, "HSE06": 3.3, "DD-PBE0": 3.3, "HISS": 1.9, "HSE06, relaxed": 3.3}, "range_in_decades": 1.8, "H's_rate_over_D's": 1.2}}}]}], "note_on_the_runs": "A run of rough relaxations has up to four, with the time of all and the steps of the longest.", "run_times": ["rough r²SCAN relaxations of a search, in our DFT code, 22 runs (146 atoms): 133 to 2,265 s each on 4 vCPUs (AMD EPYC, Intel Xeon).", "rough r²SCAN bands, with their saddles and descents, in our DFT code, 88 runs (146 atoms): 197 to 7,605 s each on 4 vCPUs (AMD EPYC, Intel Xeon).", "r²SCAN saddle search and single point, in our DFT code, 6 runs (146 atoms): 354 to 732 s each on 8 vCPUs (Intel Xeon).", "single points in HSE06, DD-PBE0, HISS, with the search for lower states, in our DFT code, 10 runs (146 atoms): 40 to 79 s each on one H100.", "HSE06 saddle search and single point, in our DFT code, 5 runs (146 atoms): 30 to 52 s each on one H100.", "r²SCAN relaxation and single point, in our DFT code, 5 runs (146 atoms): 373 to 652 s each on 8 vCPUs (Intel Xeon).", "HSE06 relaxation and single point, in our DFT code, 5 runs (146 atoms): 22 to 31 s each on one H100.", "the whole cell's rough r²SCAN force constants, by finite differences, in our DFT code, 11 runs (146 atoms): 139 to 167 s each on one H100.", "single points in r²SCAN, HSE06, DD-PBE0, HISS, with the search for lower states, in our DFT code, 8 runs (146 atoms): 45 to 54 s each on one H100."]}